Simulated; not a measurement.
{"formula": "Ca3AgO4", "space_group": "Cmmm", "property": "orbital make-up of the electronic states", "method": {"name": "r²SCAN, with Löwdin's projections of the states", "program": "our DFT code", "known_error": "In our tests on 61 crystals, our DFT code and VASP agreed within 0.05 eV on a centre and 1 point on a share nine times in ten, but another choice of orbitals often changes a share by 10 to 60% of itself, and typically moves a centre by 0.1 eV, or by 0.3 for an early metal's d and 0.7 for a metal's p."}, "notes": ["Our DFT code projects the states on free atoms' orbitals, made orthogonal by Löwdin's method, and our own script averages over energy, so counts and shares are approximate.", "A shell's centre is the mean energy of the middle 80% of its filled states, over all its element's atoms, and its marks are the means around their 10% and 90% points. Its count includes its share of the bonds, so a formally empty shell has one too.", "What a shell has below the lowest energy that is counted, as in the 2s bands of N, O and F, is left out, so its count can be short.", "Energies are from the valence-band top, and states are counted down to −12 eV. A shell may have gaps between its marks, so its centre is a mean and needn't be a level. Weight in a distant band can pull a mark far out, and the centre too.", "The shares of the highest filled and the lowest empty state are means over any states that are degenerate with them. Those within 0.3 eV can differ, since a flatter band nearby can outweigh that state.", "The rest of the states lies in shells that aren't named, such as most elements' outer s, or in no orbital, as between the atoms. Most metals' empty p shells aren't projected on, so their neighbours' counts and shares take in part of that weight.", "The empty d shell of Ca is projected on for the shares, and not for the counts.", "The d shell of Ca is wide enough to take in part of the neighbours' states, so its weight in the filled states can be too high.", "The remaining notes are on the crystal's structure and ground state.", "r²SCAN can choose the wrong magnetic order, or give one to a crystal that really has none."], "caution": "The crystal's structure or ground state is in some doubt; see the notes after the results.", "values": {"filled_shells": {"Ag 4d": {"electrons_per_atom": 9.5, "centre_eV": -3.19, "lower_mark_eV": -4.3, "upper_mark_eV": -1.0}, "O 2p": {"electrons_per_atom": 5.3, "centre_eV": -2.08, "lower_mark_eV": -3.7, "upper_mark_eV": -0.7}}, "shares_within_0.3_eV_of_the_valence_band_top_percent": {"O 2p": 67, "Ag 4d": 27, "Ca 3d": 3, "the rest": 3}, "shares_within_0.3_eV_of_the_conduction_band_bottom_percent": {"O 2p": 57, "Ag 4d": 35, "Ca 3d": 3, "the rest": 4}, "shares_of_the_highest_filled_state_percent": {"O 2p": 71, "Ag 4d": 24, "Ca 3d": 2, "the rest": 3}, "shares_of_the_lowest_empty_state_percent": {"O 2p": 57, "Ag 4d": 33, "Ca 3d": 1, "the rest": 9}}, "structure": {"cell": {"a": 6.83, "b": 9.195, "c": 3.449}, "sites": [["Ag", "2a", 0, 0, 0], ["Ca", "2b", 0.5, 0, 0], ["Ca", "4f", 0.25, 0.25, 0.5], ["O", "4h", 0.2713, 0, 0.5], ["O", "4i", 0, 0.2413, 0]], "relaxed_in": "r²SCAN", "starting_structure": "a calculated one from the Alexandria database"}, "ground_state": {"method": "r²SCAN", "program": "our DFT code", "energy_above_hull_meV_per_atom": 68, "magnetic_order": "antiferromagnetic"}, "notes_on_the_results": {"notes": ["The remaining notes are on the crystal's structure and ground state.", "Another structure of this formula, one from OQMD in space group Pm-3m, lies 61 meV per atom below the crystal.", "Without a U, the gap in r²SCAN of a compound with moments on an open d shell can be several times too narrow."]}, "run_times": {"this_property": ["Our DFT code, r²SCAN single point with density of states, 2 runs (16 atoms, 162 k-points, 800-point k-mesh for the density of states, spin-polarised): 44 to 60 s each on 16 vCPUs (AMD EPYC).", "Of these, the runs added for the analysis of the shells (methods run: r²SCAN) used 12 vCPU-minutes.", "Of these, the runs added for the analysis of the band edges (methods run: r²SCAN) used 16 vCPU-minutes.", "A calculation may also rest on runs that weren't added for it."]}}